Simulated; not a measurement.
{"formula": "Hf4SnC2P", "space_group": "P-6m2", "property": "plasma frequency and Fermi velocity", "method": {"name": "r²SCAN", "program": "The DFT code and BoltzTraP2 26.3.1", "known_error": "In our tests on 28 metals, its plasma frequencies missed the measured ones by 13% in the median and were mostly too high, most of all in the magnets Fe and FeSn, at 1.7 and 2.6 times the measured."}, "notes": ["BoltzTraP2 interpolated the bands from 120 irreducible k-points. The sums over the Fermi surface are at 300 K, without spin–orbit coupling. The plasma frequency is Drude's, unscreened. All electrons are taken to have one mean free path λ, which isn't calculated. Correlations that make electrons heavier are left out."], "values": {"plasma_frequency_eV": 3.3, "rms_fermi_velocity_1e5_m_per_s": 5.6, "resistivity_times_mean_free_path_1e-16_ohm_m2": 26.4, "lowest_plasma_frequency_eV": 1.8, "highest_plasma_frequency_eV": 3.83, "resistivity_times_mean_free_path_along_best_axis_1e-16_ohm_m2": 20.3, "resistivity_times_mean_free_path_along_worst_axis_1e-16_ohm_m2": 64.9}, "structure": {"cell": {"a": 3.377, "c": 13.18}, "sites": [["Hf", "2g", 0, 0, 0.3668], ["Hf", "2h", "1/3", "2/3", 0.1797], ["Sn", "1a", 0, 0, 0], ["C", "2i", "2/3", "1/3", 0.2706], ["P", "1d", "1/3", "2/3", 0.5]], "relaxed_in": "r²SCAN", "starting_structure": "a calculated one from the Open Quantum Materials Database"}, "ground_state": {"method": "r²SCAN", "program": "dft", "energy_above_hull_meV_per_atom": 27, "magnetic_order": "none"}, "notes_on_the_results": {"notes": ["The plasma frequency is 3.83 eV in the ab plane and 1.80 along c, with a root mean square of 3.30. On their own k-mesh, these sums have 0.22 states per eV and atom at the Fermi level.", "The resistivity times λ is 20.3 × 10⁻¹⁶ Ω m² in the ab plane and 64.9 along c, with a harmonic mean of 26.4."]}, "run_times": {"this_property": ["r²SCAN single point with band energies, 2 runs (8 atoms, 432 k-points): 21 s (bands at 72 k-points) and 29 s (bands at 120 k-points) on 4 vCPUs (AMD EPYC).", "r²SCAN single point with band energies (8 atoms, 432 k-points, bands at 320 k-points): 20 s on 16 vCPUs (AMD EPYC).", "BoltzTraP2, band interpolation and Boltzmann transport, 2 runs (8 atoms, 7 bands): 3 s (72 irreducible k-points) and 3 s (120 irreducible k-points) on 4 vCPUs (AMD EPYC).", "Together these used 9.1 vCPU-minutes."]}}